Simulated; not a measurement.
{"series": "HfO2 with 2 Gd on cation sites and 1 anion vacancy, in a cell of 32 formula units, as a (001) film", "what_changes": "the strain", "about": "These values are gathered from the members' own records, and the series may have further members that aren't given here. A pair of members is compared in the methods that have both. The methods disagree on it if two put it in opposite orders, each by more than any stated margin, and it's otherwise too close to tell if one is within that margin. Signs are counted likewise. A percentage is null where the mean size is within the margin. Agreement between methods doesn't show that they're right.", "quantities": [{"quantity": "the monoclinic (P2₁/c) phase's energy over that of the polar phase in the film's named orientation, in meV per formula unit", "methods_and_checks": ["DFT, from structures that the learned potential PET-MAD proposed. Each semilocal functional has its own relaxations, and any other method is a single point on those of r²SCAN+rVV10. A film is a bulk cell, strained from its own composition's stress-free polar phase. This phase takes its lowest orientation on that plane in r²SCAN+rVV10, while the polar one that it's set against isn't turned. The other methods mostly keep that orientation, which needn't be their lowest. The nearest checks against measurements follow, for r²SCAN+rVV10. The tetragonal phase's energy over the monoclinic's at 0 K, against the heats of that change in hot HfO2 and ZrO2: 28% too high on 2 values (mark 30%); the change is 98% off. This missed our marks. Whether the dopants with which one lab found a high remanent polarisation (Y, La, Sr, Ba, Nd, Sm and Er) favour polar over monoclinic HfO2, at 6.25%, more than those with a low one (Al, Ga, In, Mg, Co and Ni): 42 of 42 pairs go the right way. This met our marks. The order within either group wasn't tested. Which way HfO2's phases move with more Y, Sr, Ba, Mg or Ce, against experiment: 5 of 6 go the right way. This met our marks. The wrong one is Mg's."], "members": [{"member": "-3%", "r²SCAN+rVV10": -10.4, "r²SCAN": -29.3, "PBEsol": -27.8, "LDA": -14.1, "HSE06": -34.6}, {"member": "-2%", "r²SCAN+rVV10": -12.0, "r²SCAN": -29.8, "PBEsol": -29.4, "LDA": -16.3, "HSE06": -35.4}, {"member": "-1%", "r²SCAN+rVV10": -15.3, "r²SCAN": -32.3, "PBEsol": -32.8, "LDA": -20.4, "HSE06": -38.2}, {"member": "0%", "r²SCAN+rVV10": -20.1, "r²SCAN": -36.2, "PBEsol": -37.7, "LDA": -26.2, "HSE06": -42.4}, {"member": "1%", "r²SCAN+rVV10": -25.8, "r²SCAN": -40.7, "PBEsol": -43.6, "LDA": -33.2, "HSE06": -47.4}, {"member": "2%", "r²SCAN+rVV10": -62.1, "r²SCAN": -80.3, "PBEsol": -78.8, "LDA": -67.6, "HSE06": -82.1}, {"member": "3%", "note": "The polar phase isn't kept in r²SCAN.", "r²SCAN+rVV10": -95.5, "PBEsol": -110.9, "LDA": -103.7, "HSE06": -111.9}], "agreement": {"margin": 2.0, "all methods": {"on_each_member's_sign": {"agree": 7, "disagree": 0}, "on_each_pair's_order": {"agree": 20, "disagree": 0, "too_close_to_tell": 1}}, "PBEsol against r²SCAN+rVV10": {"on_each_member's_sign": {"agree": 7, "disagree": 0}, "on_each_pair's_order": {"agree": 20, "disagree": 0, "too_close_to_tell": 1}, "mean_difference": -17.1, "mean_absolute_difference_as_percent_of_the_mean_size": 49.7, "mean_absolute_difference_in_changes_between_members_as_percent_of_their_mean_size": 2.5}, "LDA against r²SCAN+rVV10": {"on_each_member's_sign": {"agree": 7, "disagree": 0}, "on_each_pair's_order": {"agree": 20, "disagree": 0, "too_close_to_tell": 1}, "mean_difference": -5.76, "mean_absolute_difference_as_percent_of_the_mean_size": 16.7, "mean_absolute_difference_in_changes_between_members_as_percent_of_their_mean_size": 5.7}, "HSE06 against r²SCAN+rVV10": {"on_each_member's_sign": {"agree": 7, "disagree": 0}, "on_each_pair's_order": {"agree": 20, "disagree": 0, "too_close_to_tell": 1}, "mean_difference": -21.5, "mean_absolute_difference_as_percent_of_the_mean_size": 62.5, "mean_absolute_difference_in_changes_between_members_as_percent_of_their_mean_size": 8.6}, "r²SCAN against r²SCAN+rVV10": {"on_each_member's_sign": {"agree": 6, "disagree": 0}, "on_each_pair's_order": {"agree": 14, "disagree": 0, "too_close_to_tell": 1}, "mean_difference": -17.1, "mean_absolute_difference_as_percent_of_the_mean_size": 70.6, "mean_absolute_difference_in_changes_between_members_as_percent_of_their_mean_size": 8.9}}}, {"quantity": "the tetragonal (P4₂/nmc) phase's energy over that of the polar phase in the film's named orientation, in meV per formula unit", "methods_and_checks": ["DFT, from structures that the learned potential PET-MAD proposed. Each semilocal functional has its own relaxations, and any other method is a single point on those of r²SCAN+rVV10. A film is a bulk cell, strained from its own composition's stress-free polar phase. This phase takes its lowest orientation on that plane in r²SCAN+rVV10, while the polar one that it's set against isn't turned. The other methods mostly keep that orientation, which needn't be their lowest. The nearest checks against measurements follow, for r²SCAN+rVV10. The tetragonal phase's energy over the monoclinic's at 0 K, against the heats of that change in hot HfO2 and ZrO2: 28% too high on 2 values (mark 30%); the change is 98% off. This missed our marks. Whether the dopants with which one lab found a high remanent polarisation (Y, La, Sr, Ba, Nd, Sm and Er) favour polar over monoclinic HfO2, at 6.25%, more than those with a low one (Al, Ga, In, Mg, Co and Ni): 42 of 42 pairs go the right way. This met our marks. The order within either group wasn't tested. Which way HfO2's phases move with more Y, Sr, Ba, Mg or Ce, against experiment: 5 of 6 go the right way. This met our marks. The wrong one is Mg's."], "members": [{"member": "-3%", "note": "Its own record lists a doubt. In r²SCAN, the tetragonal phase relaxed to a structure nearer to the polar phase.", "r²SCAN+rVV10": 15.1, "PBEsol": 10.7, "LDA": -2.3, "HSE06": 4.0}, {"member": "-2%", "r²SCAN+rVV10": 34.5, "r²SCAN": 39.5, "PBEsol": 29.3, "LDA": 15.9, "HSE06": 27.2}, {"member": "-1%", "note": "Its own record lists a doubt. The cell that is listed as tetragonal is so only on average. It has distorted with the cell's own period, and only 42% of the Hf and Zr that could have eight bonds keep them. An undistorted tetragonal phase would lie higher.", "r²SCAN+rVV10": 42.1, "r²SCAN": 42.8, "PBEsol": 37.0, "LDA": 30.7, "HSE06": 36.0}, {"member": "0%", "note": "Its own record lists a doubt. The cell that is listed as tetragonal is so only on average. It has distorted with the cell's own period, and only 8% of the Hf and Zr that could have eight bonds keep them. An undistorted tetragonal phase would lie higher.", "r²SCAN+rVV10": 40.0, "r²SCAN": 39.3, "PBEsol": 36.1, "LDA": 34.0, "HSE06": 35.8}, {"member": "1%", "note": "Its own record lists a doubt. The cell that is listed as tetragonal is so only on average. It has distorted with the cell's own period, and only 0% of the Hf and Zr that could have eight bonds keep them. An undistorted tetragonal phase would lie higher.", "r²SCAN+rVV10": 23.0, "r²SCAN": 4.9, "PBEsol": 5.4, "LDA": 21.3, "HSE06": 4.0}, {"member": "2%", "note": "Its own record lists a doubt. The cell that is listed as tetragonal is so only on average. It has distorted with the cell's own period, and only 11% of the Hf and Zr that could have eight bonds keep them. An undistorted tetragonal phase would lie higher.", "r²SCAN+rVV10": 18.1, "r²SCAN": 6.2, "PBEsol": 10.5, "LDA": 21.4, "HSE06": 4.6}, {"member": "3%", "note": "The polar phase isn't kept in r²SCAN. Its own record lists a doubt. The cell that is listed as tetragonal is so only on average. It has distorted with the cell's own period, and only 8% of the Hf and Zr that could have eight bonds keep them. An undistorted tetragonal phase would lie higher.", "r²SCAN+rVV10": -3.8, "PBEsol": -11.2, "LDA": 1.3, "HSE06": -17.7}], "agreement": {"margin": 2.0, "all methods": {"on_each_member's_sign": {"agree": 5, "disagree": 1, "too_close_to_tell": 1}, "on_each_pair's_order": {"agree": 13, "disagree": 6, "too_close_to_tell": 2}}, "PBEsol against r²SCAN+rVV10": {"on_each_member's_sign": {"agree": 7, "disagree": 0}, "on_each_pair's_order": {"agree": 17, "disagree": 2, "too_close_to_tell": 2}, "mean_difference": -7.31, "mean_absolute_difference_as_percent_of_the_mean_size": 29.0, "mean_absolute_difference_in_changes_between_members_as_percent_of_their_mean_size": 24.4}, "LDA against r²SCAN+rVV10": {"on_each_member's_sign": {"agree": 5, "disagree": 1, "too_close_to_tell": 1}, "on_each_pair's_order": {"agree": 16, "disagree": 4, "too_close_to_tell": 1}, "mean_difference": -6.67, "mean_absolute_difference_as_percent_of_the_mean_size": 36.0, "mean_absolute_difference_in_changes_between_members_as_percent_of_their_mean_size": 59.9}, "HSE06 against r²SCAN+rVV10": {"on_each_member's_sign": {"agree": 7, "disagree": 0}, "on_each_pair's_order": {"agree": 17, "disagree": 0, "too_close_to_tell": 4}, "mean_difference": -10.7, "mean_absolute_difference_as_percent_of_the_mean_size": 42.5, "mean_absolute_difference_in_changes_between_members_as_percent_of_their_mean_size": 32.5}, "r²SCAN against r²SCAN+rVV10": {"on_each_member's_sign": {"agree": 5, "disagree": 0}, "on_each_pair's_order": {"agree": 8, "disagree": 0, "too_close_to_tell": 2}, "mean_difference": -5.0, "mean_absolute_difference_as_percent_of_the_mean_size": 23.1, "mean_absolute_difference_in_changes_between_members_as_percent_of_their_mean_size": 90.5}}}, {"quantity": "the best-oriented polar phase's energy over that of the polar phase in the film's named orientation, in meV per formula unit", "methods_and_checks": ["DFT, from structures that the learned potential PET-MAD proposed. Each semilocal functional has its own relaxations, and any other method is a single point on those of r²SCAN+rVV10. A film is a bulk cell, strained from its own composition's stress-free polar phase. This phase takes its lowest orientation on that plane in r²SCAN+rVV10, while the polar one that it's set against isn't turned. The other methods mostly keep that orientation, which needn't be their lowest. The nearest checks against measurements follow, for r²SCAN+rVV10. The tetragonal phase's energy over the monoclinic's at 0 K, against the heats of that change in hot HfO2 and ZrO2: 28% too high on 2 values (mark 30%); the change is 98% off. This missed our marks. Whether the dopants with which one lab found a high remanent polarisation (Y, La, Sr, Ba, Nd, Sm and Er) favour polar over monoclinic HfO2, at 6.25%, more than those with a low one (Al, Ga, In, Mg, Co and Ni): 42 of 42 pairs go the right way. This met our marks. The order within either group wasn't tested. Which way HfO2's phases move with more Y, Sr, Ba, Mg or Ce, against experiment: 5 of 6 go the right way. This met our marks. The wrong one is Mg's."], "members": [{"member": "-3%", "r²SCAN+rVV10": -63.1, "r²SCAN": -61.0, "PBEsol": -59.8, "LDA": -62.7, "HSE06": -71.7}, {"member": "-2%", "r²SCAN+rVV10": -24.3, "r²SCAN": -23.3, "PBEsol": -23.3, "LDA": -24.7, "HSE06": -33.9}, {"member": "-1%", "r²SCAN+rVV10": 0.0, "r²SCAN": 0.0, "PBEsol": 0.0, "LDA": 0.0, "HSE06": 0.0}, {"member": "0%", "r²SCAN+rVV10": 0.0, "r²SCAN": 0.0, "PBEsol": 0.0, "LDA": 0.0, "HSE06": 0.0}, {"member": "1%", "r²SCAN+rVV10": -5.7, "r²SCAN": -5.7, "PBEsol": -5.3, "LDA": -5.4, "HSE06": -2.7}, {"member": "2%", "r²SCAN+rVV10": -15.5, "r²SCAN": -15.5, "PBEsol": -14.3, "LDA": -14.3, "HSE06": -11.9}, {"member": "3%", "note": "The polar phase isn't kept in r²SCAN.", "r²SCAN+rVV10": -26.9, "PBEsol": -24.7, "LDA": -24.9, "HSE06": -22.9}], "agreement": {"margin": 2.0, "all methods": {"on_each_member's_sign": {"agree": 5, "disagree": 0, "too_close_to_tell": 2}, "on_each_pair's_order": {"agree": 19, "disagree": 1, "too_close_to_tell": 1}}, "PBEsol against r²SCAN+rVV10": {"on_each_member's_sign": {"agree": 5, "disagree": 0, "too_close_to_tell": 2}, "on_each_pair's_order": {"agree": 19, "disagree": 0, "too_close_to_tell": 2}, "mean_difference": 1.16, "mean_absolute_difference_as_percent_of_the_mean_size": 6.0, "mean_absolute_difference_in_changes_between_members_as_percent_of_their_mean_size": 5.8}, "LDA against r²SCAN+rVV10": {"on_each_member's_sign": {"agree": 5, "disagree": 0, "too_close_to_tell": 2}, "on_each_pair's_order": {"agree": 19, "disagree": 0, "too_close_to_tell": 2}, "mean_difference": 0.5, "mean_absolute_difference_as_percent_of_the_mean_size": 3.2, "mean_absolute_difference_in_changes_between_members_as_percent_of_their_mean_size": 3.8}, "HSE06 against r²SCAN+rVV10": {"on_each_member's_sign": {"agree": 5, "disagree": 0, "too_close_to_tell": 2}, "on_each_pair's_order": {"agree": 19, "disagree": 1, "too_close_to_tell": 1}, "mean_difference": -1.09, "mean_absolute_difference_as_percent_of_the_mean_size": 21.3, "mean_absolute_difference_in_changes_between_members_as_percent_of_their_mean_size": 26.1}, "r²SCAN against r²SCAN+rVV10": {"on_each_member's_sign": {"agree": 4, "disagree": 0, "too_close_to_tell": 2}, "on_each_pair's_order": {"agree": 14, "disagree": 0, "too_close_to_tell": 1}, "mean_difference": 0.517, "mean_absolute_difference_as_percent_of_the_mean_size": 2.9, "mean_absolute_difference_in_changes_between_members_as_percent_of_their_mean_size": 3.4}}}, {"quantity": "the polar phase's gap, in eV", "methods_and_checks": ["DFT, from structures that the learned potential PET-MAD proposed. Each semilocal functional has its own relaxations, and any other method is a single point on those of r²SCAN+rVV10. A film is a bulk cell, strained from its own composition's stress-free polar phase. The gap counts a defect's level. The nearest checks against measurements follow. The HSE06 gap, against a film of Hf0.5Zr0.5O2: 6% too high on 1 value (mark 10%). This met our marks."], "members": [{"member": "-3%", "r²SCAN+rVV10": 3.78, "r²SCAN": 3.85, "PBEsol": 3.34, "LDA": 3.3, "HSE06": 4.88}, {"member": "-2%", "r²SCAN+rVV10": 3.79, "r²SCAN": 3.87, "PBEsol": 3.37, "LDA": 3.33, "HSE06": 4.89}, {"member": "-1%", "r²SCAN+rVV10": 3.8, "r²SCAN": 3.88, "PBEsol": 3.39, "LDA": 3.35, "HSE06": 4.91}, {"member": "0%", "r²SCAN+rVV10": 3.8, "r²SCAN": 3.88, "PBEsol": 3.4, "LDA": 3.36, "HSE06": 4.91}, {"member": "1%", "r²SCAN+rVV10": 3.8, "r²SCAN": 3.89, "PBEsol": 3.4, "LDA": 3.36, "HSE06": 4.91}, {"member": "2%", "r²SCAN+rVV10": 3.81, "r²SCAN": 3.91, "PBEsol": 3.41, "LDA": 3.36, "HSE06": 4.92}, {"member": "3%", "note": "The polar phase isn't kept in r²SCAN.", "r²SCAN+rVV10": 3.84, "PBEsol": 3.46, "LDA": 3.37, "HSE06": 4.96}], "agreement": {"margin": 0.03, "all methods": {"on_each_member's_sign": {"agree": 7, "disagree": 0}, "on_each_pair's_order": {"agree": 2, "disagree": 0, "too_close_to_tell": 19}}, "PBEsol against r²SCAN+rVV10": {"on_each_member's_sign": {"agree": 7, "disagree": 0}, "on_each_pair's_order": {"agree": 5, "disagree": 0, "too_close_to_tell": 16}, "mean_difference": -0.407, "mean_absolute_difference_as_percent_of_the_mean_size": 10.7, "mean_absolute_difference_in_changes_between_members_as_percent_of_their_mean_size": null}, "LDA against r²SCAN+rVV10": {"on_each_member's_sign": {"agree": 7, "disagree": 0}, "on_each_pair's_order": {"agree": 2, "disagree": 0, "too_close_to_tell": 19}, "mean_difference": -0.456, "mean_absolute_difference_as_percent_of_the_mean_size": 12.0, "mean_absolute_difference_in_changes_between_members_as_percent_of_their_mean_size": null}, "HSE06 against r²SCAN+rVV10": {"on_each_member's_sign": {"agree": 7, "disagree": 0}, "on_each_pair's_order": {"agree": 5, "disagree": 0, "too_close_to_tell": 16}, "mean_difference": 1.11, "mean_absolute_difference_as_percent_of_the_mean_size": 29.2, "mean_absolute_difference_in_changes_between_members_as_percent_of_their_mean_size": null}, "r²SCAN against r²SCAN+rVV10": {"on_each_member's_sign": {"agree": 6, "disagree": 0}, "on_each_pair's_order": {"agree": 0, "disagree": 0, "too_close_to_tell": 15}, "mean_difference": 0.0833, "mean_absolute_difference_as_percent_of_the_mean_size": 2.2, "mean_absolute_difference_in_changes_between_members_as_percent_of_their_mean_size": null}}}, {"quantity": "the barrier to uniform reversal by the tetragonal structure, in meV per formula unit", "methods_and_checks": ["DFT, from structures that the learned potential PET-MAD proposed. Each semilocal functional has its own relaxations, and any other method is a single point on those of r²SCAN+rVV10. A film is a bulk cell, strained from its own composition's stress-free polar phase. A barrier is its top over the starting state, so it leaves out the larger climb from any lower structure on the way. Barriers have no measured values. The nearest checks against measurements follow, for r²SCAN+rVV10. The steepest slope of a uniform reversal's energy against its polarisation, on the route where it's least, against the coercive fields along c of (111) HfO2 films with Ce, Y or Zr: 7.7 times as large on 5 values (mark 50%). This missed our marks. Films switch by nuclei and moving walls."], "members": [{"member": "-3%", "r²SCAN+rVV10": 74.5, "r²SCAN": 75.0, "PBEsol": 65.5, "LDA": 59.9, "HSE06": 65.5}, {"member": "-2%", "r²SCAN+rVV10": 65.1, "r²SCAN": 64.9, "PBEsol": 58.1, "LDA": 53.9, "HSE06": 57.8}, {"member": "-1%", "r²SCAN": 75.0, "PBEsol": 67.5, "LDA": 64.9, "HSE06": 67.7}, {"member": "0%", "r²SCAN+rVV10": 73.8, "r²SCAN": 73.8, "PBEsol": 68.0, "LDA": 65.3, "HSE06": 69.1}, {"member": "1%", "note": "Its own record lists a doubt. In r²SCAN the band by the tetragonal structure settled on another way than in r²SCAN+rVV10, so its top (67.0 meV per formula unit) isn't counted as this route's barrier.", "r²SCAN+rVV10": 73.4, "PBEsol": 68.7, "LDA": 68.0, "HSE06": 70.5}, {"member": "2%", "note": "Its own record lists a doubt. In r²SCAN the band by the tetragonal structure falls into another phase, and has its top between two forms of that, so its top (46.5 meV per formula unit) isn't counted as this route's barrier.", "r²SCAN+rVV10": 57.1, "PBEsol": 49.6, "LDA": 60.1, "HSE06": 48.6}, {"member": "3%", "note": "No value, for a reason that its own record gives."}]}, {"quantity": "the barrier to uniform reversal across the cation planes, in meV per formula unit", "methods_and_checks": ["DFT, from structures that the learned potential PET-MAD proposed. Each semilocal functional has its own relaxations, and any other method is a single point on those of r²SCAN+rVV10. A film is a bulk cell, strained from its own composition's stress-free polar phase. A barrier is its top over the starting state, so it leaves out the larger climb from any lower structure on the way. Barriers have no measured values. The nearest checks against measurements follow, for r²SCAN+rVV10. The steepest slope of a uniform reversal's energy against its polarisation, on the route where it's least, against the coercive fields along c of (111) HfO2 films with Ce, Y or Zr: 7.7 times as large on 5 values (mark 50%). This missed our marks. Films switch by nuclei and moving walls."], "members": [{"member": "-3%", "note": "Its own record lists a doubt. In r²SCAN the band across the cation planes settled on another way than in r²SCAN+rVV10, so its top (131.9 meV per formula unit) isn't counted as this route's barrier. In PBEsol the band across the cation planes settled on another way than in r²SCAN+rVV10, so its top (120.7 meV per formula unit) isn't counted as this route's barrier. In LDA the band across the cation planes settled on another way than in r²SCAN+rVV10, so its top (119.3 meV per formula unit) isn't counted as this route's barrier.", "r²SCAN+rVV10": 122.1, "HSE06": 138.0}, {"member": "-2%", "r²SCAN+rVV10": 141.2, "r²SCAN": 152.8, "PBEsol": 139.3, "LDA": 136.7, "HSE06": 160.1}, {"member": "-1%", "r²SCAN+rVV10": 158.4, "r²SCAN": 168.0, "PBEsol": 158.4, "LDA": 157.0, "HSE06": 181.6}, {"member": "0%", "r²SCAN+rVV10": 161.9, "r²SCAN": 173.7, "PBEsol": 162.5, "LDA": 160.4, "HSE06": 188.7}, {"member": "1%", "r²SCAN+rVV10": 163.3, "r²SCAN": 177.7, "PBEsol": 163.9, "LDA": 158.2, "HSE06": 193.6}, {"member": "2%", "r²SCAN+rVV10": 164.9, "r²SCAN": 182.9, "PBEsol": 165.2, "LDA": 155.0, "HSE06": 198.7}, {"member": "3%", "note": "The polar phase isn't kept in r²SCAN.", "r²SCAN+rVV10": 169.7, "PBEsol": 169.3, "LDA": 153.0, "HSE06": 207.8}], "agreement": {"margin": 2.0, "all methods": {"on_each_member's_sign": {"agree": 7, "disagree": 0}, "on_each_pair's_order": {"agree": 12, "disagree": 6, "too_close_to_tell": 3}}, "HSE06 against r²SCAN+rVV10": {"on_each_member's_sign": {"agree": 7, "disagree": 0}, "on_each_pair's_order": {"agree": 19, "disagree": 0, "too_close_to_tell": 2}, "mean_difference": 26.7, "mean_absolute_difference_as_percent_of_the_mean_size": 17.3, "mean_absolute_difference_in_changes_between_members_as_percent_of_their_mean_size": 53.0}, "PBEsol against r²SCAN+rVV10": {"on_each_member's_sign": {"agree": 6, "disagree": 0}, "on_each_pair's_order": {"agree": 13, "disagree": 0, "too_close_to_tell": 2}, "mean_difference": -0.133, "mean_absolute_difference_as_percent_of_the_mean_size": 0.4, "mean_absolute_difference_in_changes_between_members_as_percent_of_their_mean_size": 9.7}, "LDA against r²SCAN+rVV10": {"on_each_member's_sign": {"agree": 6, "disagree": 0}, "on_each_pair's_order": {"agree": 6, "disagree": 4, "too_close_to_tell": 5}, "mean_difference": -6.52, "mean_absolute_difference_as_percent_of_the_mean_size": 4.1, "mean_absolute_difference_in_changes_between_members_as_percent_of_their_mean_size": 62.6}, "r²SCAN against r²SCAN+rVV10": {"on_each_member's_sign": {"agree": 5, "disagree": 0}, "on_each_pair's_order": {"agree": 8, "disagree": 0, "too_close_to_tell": 2}, "mean_difference": 13.1, "mean_absolute_difference_as_percent_of_the_mean_size": 8.3, "mean_absolute_difference_in_changes_between_members_as_percent_of_their_mean_size": 37.5}}}, {"quantity": "the barrier on the lowest free path found, in meV per formula unit", "methods_and_checks": ["DFT, from structures that the learned potential PET-MAD proposed. Each semilocal functional has its own relaxations, and any other method is a single point on those of r²SCAN+rVV10. A film is a bulk cell, strained from its own composition's stress-free polar phase. A barrier is its top over the starting state, so it leaves out the larger climb from any lower structure on the way. On a free path the rows of atoms needn't reverse in step, so its barrier depends on the cell's size. The main method is r²SCAN+rVV10. The other methods have only the saddle that is highest in the main one. Barriers have no measured values. The nearest checks against measurements follow, for r²SCAN+rVV10. The steepest slope of a uniform reversal's energy against its polarisation, on the route where it's least, against the coercive fields along c of (111) HfO2 films with Ce, Y or Zr: 7.7 times as large on 5 values (mark 50%). This missed our marks. Films switch by nuclei and moving walls."], "members": [{"member": "-3%", "note": "Its own record lists a doubt. In PET-MAD the free path passes through a structure 39 meV per formula unit below both polar states. The barrier that is given counts from the start, and the climb out of that structure is larger.", "r²SCAN+rVV10": 25.8, "r²SCAN": 25.0, "PBEsol": 24.1, "LDA": 26.2, "HSE06": 25.7}, {"member": "-2%", "note": "Its own record lists a doubt. In PET-MAD the free path passes through a structure 37 meV per formula unit below both polar states. The barrier that is given counts from the start, and the climb out of that structure is larger.", "r²SCAN+rVV10": 30.0, "r²SCAN": 29.2, "PBEsol": 27.9, "LDA": 31.1, "HSE06": 30.9}, {"member": "-1%", "note": "Its own record lists a doubt. In PET-MAD the free path passes through a structure 40 meV per formula unit below both polar states. The barrier that is given counts from the start, and the climb out of that structure is larger.", "r²SCAN+rVV10": 32.6, "r²SCAN": 31.7, "PBEsol": 30.0, "LDA": 33.0, "HSE06": 33.2}, {"member": "0%", "note": "Its own record lists a doubt. In PET-MAD the free path passes through a structure 40 meV per formula unit below both polar states. The barrier that is given counts from the start, and the climb out of that structure is larger.", "r²SCAN+rVV10": 34.2, "r²SCAN": 33.4, "PBEsol": 31.2, "LDA": 33.8, "HSE06": 34.7}, {"member": "1%", "note": "Its own record lists a doubt. In PET-MAD the free path passes through a structure 45 meV per formula unit below both polar states. The barrier that is given counts from the start, and the climb out of that structure is larger. On the free path HSE06 has only a point at the r²SCAN+rVV10 top, and is much lower there. Its own top may lie elsewhere on that path and be higher.", "r²SCAN+rVV10": 23.1, "r²SCAN": 16.0, "PBEsol": 19.8, "LDA": 27.7, "HSE06": 15.9}, {"member": "2%", "note": "Its rows are in step at its top. Its own record lists a doubt. In r²SCAN no saddle was found near the free path's top, so it has no value there. In PET-MAD the free path passes through a structure 78 meV per formula unit below both polar states. The barrier that is given counts from the start, and the climb out of that structure is larger. The structure found as the free path's top lies no higher than an end of its path in HSE06 (8.6 meV per formula unit), so it's no top there, and isn't given as a barrier.", "r²SCAN+rVV10": 12.1, "PBEsol": 10.8, "LDA": 15.3}, {"member": "3%", "note": "The polar phase isn't kept in r²SCAN. Its rows are in step at its top. Not every route had a reversed state to search towards. Its own record lists a doubt. In PET-MAD the free path passes through a structure 108 meV per formula unit below both polar states. The barrier that is given counts from the start, and the climb out of that structure is larger.", "r²SCAN+rVV10": 23.2, "PBEsol": 19.9, "LDA": 25.2, "HSE06": 19.0}], "agreement": {"margin": 2.0, "all methods": {"on_each_member's_sign": {"agree": 7, "disagree": 0}, "on_each_pair's_order": {"agree": 16, "disagree": 1, "too_close_to_tell": 4}}, "PBEsol against r²SCAN+rVV10": {"on_each_member's_sign": {"agree": 7, "disagree": 0}, "on_each_pair's_order": {"agree": 19, "disagree": 0, "too_close_to_tell": 2}, "mean_difference": -2.47, "mean_absolute_difference_as_percent_of_the_mean_size": 9.6, "mean_absolute_difference_in_changes_between_members_as_percent_of_their_mean_size": 11.0}, "LDA against r²SCAN+rVV10": {"on_each_member's_sign": {"agree": 7, "disagree": 0}, "on_each_pair's_order": {"agree": 16, "disagree": 0, "too_close_to_tell": 5}, "mean_difference": 1.61, "mean_absolute_difference_as_percent_of_the_mean_size": 6.7, "mean_absolute_difference_in_changes_between_members_as_percent_of_their_mean_size": 24.1}, "HSE06 against r²SCAN+rVV10": {"on_each_member's_sign": {"agree": 6, "disagree": 0}, "on_each_pair's_order": {"agree": 13, "disagree": 0, "too_close_to_tell": 2}, "mean_difference": -1.58, "mean_absolute_difference_as_percent_of_the_mean_size": 8.0, "mean_absolute_difference_in_changes_between_members_as_percent_of_their_mean_size": 63.1}, "r²SCAN against r²SCAN+rVV10": {"on_each_member's_sign": {"agree": 5, "disagree": 0}, "on_each_pair's_order": {"agree": 9, "disagree": 0, "too_close_to_tell": 1}, "mean_difference": -2.08, "mean_absolute_difference_as_percent_of_the_mean_size": 7.1, "mean_absolute_difference_in_changes_between_members_as_percent_of_their_mean_size": 43.8}}}, {"quantity": "the polarisation that reverses by the tetragonal structure, in μC/cm²", "methods_and_checks": ["DFT, from structures that the learned potential PET-MAD proposed. Each semilocal functional has its own relaxations, and any other method is a single point on those of r²SCAN+rVV10. A film is a bulk cell, strained from its own composition's stress-free polar phase. The nearest checks against measurements follow, for r²SCAN+rVV10. The polarisation by the tetragonal route, against spontaneous ones inferred from Y-doped HfO2 films: 12% off on 3 values (mark 20%). This met our marks. That polarisation, against √3 times the remanent one of (111) HfO2 films with Ce, Y or Zr: 2.1 times as large on 5 values (mark 20%); the changes are 46% off; 2 of 2 go the right way. This missed our marks. A remanent value counts only the part of a film that is polar and switches."], "members": [{"member": "-3%", "r²SCAN+rVV10": 57.2, "r²SCAN": 55.9, "PBEsol": 57.3, "LDA": 58.4}, {"member": "-2%", "r²SCAN+rVV10": 54.4, "r²SCAN": 53.0, "PBEsol": 54.6, "LDA": 56.0}, {"member": "-1%", "r²SCAN+rVV10": 51.7, "r²SCAN": 50.2, "PBEsol": 52.0, "LDA": 53.7}, {"member": "0%", "r²SCAN+rVV10": 49.0, "r²SCAN": 47.2, "PBEsol": 49.3, "LDA": 51.5}, {"member": "1%", "r²SCAN+rVV10": 45.9, "r²SCAN": 43.7, "PBEsol": 46.3, "LDA": 49.0}, {"member": "2%", "r²SCAN+rVV10": 42.2, "r²SCAN": 39.2, "PBEsol": 42.6, "LDA": 46.1}, {"member": "3%", "note": "The polar phase isn't kept in r²SCAN.", "r²SCAN+rVV10": 37.0, "PBEsol": 37.5, "LDA": 42.4}], "agreement": {"margin": 0.3, "all methods": {"on_each_member's_sign": {"agree": 7, "disagree": 0}, "on_each_pair's_order": {"agree": 21, "disagree": 0}}, "PBEsol against r²SCAN+rVV10": {"on_each_member's_sign": {"agree": 7, "disagree": 0}, "on_each_pair's_order": {"agree": 21, "disagree": 0}, "mean_difference": 0.314, "mean_absolute_difference_as_percent_of_the_mean_size": 0.7, "mean_absolute_difference_in_changes_between_members_as_percent_of_their_mean_size": 1.9}, "LDA against r²SCAN+rVV10": {"on_each_member's_sign": {"agree": 7, "disagree": 0}, "on_each_pair's_order": {"agree": 21, "disagree": 0}, "mean_difference": 2.81, "mean_absolute_difference_as_percent_of_the_mean_size": 5.8, "mean_absolute_difference_in_changes_between_members_as_percent_of_their_mean_size": 20.2}, "r²SCAN against r²SCAN+rVV10": {"on_each_member's_sign": {"agree": 6, "disagree": 0}, "on_each_pair's_order": {"agree": 15, "disagree": 0}, "mean_difference": -1.87, "mean_absolute_difference_as_percent_of_the_mean_size": 3.7, "mean_absolute_difference_in_changes_between_members_as_percent_of_their_mean_size": 10.9}}}, {"quantity": "the polarisation that reverses across the cation planes, in μC/cm²", "methods_and_checks": ["DFT, from structures that the learned potential PET-MAD proposed. Each semilocal functional has its own relaxations, and any other method is a single point on those of r²SCAN+rVV10. A film is a bulk cell, strained from its own composition's stress-free polar phase. The nearest checks against measurements follow, for r²SCAN+rVV10. The polarisation by the tetragonal route, against spontaneous ones inferred from Y-doped HfO2 films: 12% off on 3 values (mark 20%). This met our marks. That polarisation, against √3 times the remanent one of (111) HfO2 films with Ce, Y or Zr: 2.1 times as large on 5 values (mark 20%); the changes are 46% off; 2 of 2 go the right way. This missed our marks. A remanent value counts only the part of a film that is polar and switches."], "members": [{"member": "-3%", "r²SCAN+rVV10": 65.8, "r²SCAN": 66.6, "PBEsol": 66.1, "LDA": 67.1}, {"member": "-2%", "r²SCAN+rVV10": 66.2, "r²SCAN": 67.1, "PBEsol": 66.4, "LDA": 67.0}, {"member": "-1%", "r²SCAN+rVV10": 66.6, "r²SCAN": 67.6, "PBEsol": 66.6, "LDA": 66.8}, {"member": "0%", "r²SCAN+rVV10": 67.0, "r²SCAN": 68.3, "PBEsol": 67.0, "LDA": 66.8}, {"member": "1%", "r²SCAN+rVV10": 67.9, "r²SCAN": 69.6, "PBEsol": 67.8, "LDA": 67.0}, {"member": "2%", "r²SCAN+rVV10": 69.5, "r²SCAN": 72.0, "PBEsol": 69.3, "LDA": 67.6}, {"member": "3%", "note": "The polar phase isn't kept in r²SCAN.", "r²SCAN+rVV10": 72.9, "PBEsol": 72.7, "LDA": 69.3}], "agreement": {"margin": 0.3, "all methods": {"on_each_member's_sign": {"agree": 7, "disagree": 0}, "on_each_pair's_order": {"agree": 11, "disagree": 0, "too_close_to_tell": 10}}, "PBEsol against r²SCAN+rVV10": {"on_each_member's_sign": {"agree": 7, "disagree": 0}, "on_each_pair's_order": {"agree": 19, "disagree": 0, "too_close_to_tell": 2}, "mean_difference": 0.0, "mean_absolute_difference_as_percent_of_the_mean_size": 0.2, "mean_absolute_difference_in_changes_between_members_as_percent_of_their_mean_size": 8.2}, "LDA against r²SCAN+rVV10": {"on_each_member's_sign": {"agree": 7, "disagree": 0}, "on_each_pair's_order": {"agree": 11, "disagree": 0, "too_close_to_tell": 10}, "mean_difference": -0.614, "mean_absolute_difference_as_percent_of_the_mean_size": 1.9, "mean_absolute_difference_in_changes_between_members_as_percent_of_their_mean_size": 72.6}, "r²SCAN against r²SCAN+rVV10": {"on_each_member's_sign": {"agree": 6, "disagree": 0}, "on_each_pair's_order": {"agree": 15, "disagree": 0}, "mean_difference": 1.37, "mean_absolute_difference_as_percent_of_the_mean_size": 2.0, "mean_absolute_difference_in_changes_between_members_as_percent_of_their_mean_size": 46.7}}}]}